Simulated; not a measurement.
{"formula": "Sm3WO6(BO3)", "space_group": "P6_3", "property": "band gap", "method": {"name": "HSE06, without phonons or spin–orbit coupling, but for the values that name the coupling", "program": "our DFT code"}, "notes": ["HSE06's band edges were sought on its k-mesh, at points where the ground state's bands lie at or near their edges, and where its own levels pointed to a narrower gap. So a place that symmetry doesn't fix is usually taken from those bands, and is only rough.", "Real 4f levels can lie within the gap, and absorb light below it.", "Coordinates of k are in the reciprocal axes of the conventional cell.", "The remaining notes are on the crystal's structure and ground state.", "Sm is calculated as trivalent, with its 4f electrons held in the core, so their moment and levels are left out. Its PAW file is pslibrary's, regenerated with an added f projector that was set by agreement with VASP.", "Sm's empty 4f level may really lie below the conduction band, and narrow the gap.", "The ground state's values with spin–orbit coupling are our DFT code's without it, plus the changes that VASP finds in r²SCAN, since our DFT code can't add it with our PAW files that hold 4f electrons in the core."], "structure": {"cell": {"a": 8.602, "c": 5.457}, "sites": [["Sm", "6c", 0.0838, 0.3584, 0], ["W", "2b", "1/3", "2/3", 0.4583], ["B", "2a", 0, 0, 0.3409], ["O", "6c", 0.048, 0.1778, 0.3496], ["O", "6c", 0.1366, 0.6204, 0.229], ["O", "6c", 0.1992, 0.73, 0.6631]], "relaxed_in": "r²SCAN", "starting_structure": "a calculated one from the Materials Project"}, "values": {"band_gap_eV": 4.89, "gap_type": "indirect", "valence_top_at": "M", "conduction_bottom_at": "Γ", "least_direct_gap_eV": 4.94, "least_direct_gap_at": "near k = (0, 0, 0.04)", "band_gap_with_spin_orbit_eV": 4.83, "least_direct_gap_with_spin_orbit_eV": 4.87}, "ground_state": {"method": "r²SCAN", "program": "our DFT code", "energy_above_hull_meV_per_atom": 0, "band_gap_eV": 3.81, "band_gap_with_spin_orbit_eV": 3.76, "magnetic_order_without_4f_moments": "none"}, "notes_on_the_results": {"notes": ["The gap with spin–orbit coupling is HSE06's, less the 0.06 eV that the coupling takes from the gap in VASP's r²SCAN on this structure. That is only an estimate. The least direct gap with it is estimated in the same way. The coupling can't be added in our DFT code, since our PAW files with 4f electrons in the core are only scalar-relativistic."], "on_the_method": {"known_error": "In our tests on 35 oxides of early transition metals to which it gave over 4 eV, HSE06's gap was always wider than the measured one, mostly an edge of absorption, by 1.0 eV on average."}}, "run_times": {"this_property": ["Our DFT code, HSE06 single point with band energies (28 atoms, 36 k-points, bands at 3 k-points): 3.1 min on 16 vCPUs (AMD EPYC)."]}}